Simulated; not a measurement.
{"formula": "La2Cu3AuAl4", "space_group": "P-4m2", "property": "plasma frequency and Fermi velocity", "method": {"name": "r²SCAN", "program": "The DFT code and BoltzTraP2 26.3.1", "known_error": "In our tests on 28 metals, its plasma frequencies missed the measured ones by 13% in the median and were mostly too high, most of all in the magnets Fe and FeSn, at 1.7 and 2.6 times the measured."}, "notes": ["BoltzTraP2 interpolated the bands from 1768 irreducible k-points. The sums over the Fermi surface are at 300 K, without spin–orbit coupling. The plasma frequency is Drude's, unscreened. All electrons are taken to have one mean free path λ, which isn't calculated. Correlations that make electrons heavier are left out."], "values": {"plasma_frequency_eV": 4.66, "rms_fermi_velocity_1e5_m_per_s": 4.91, "resistivity_times_mean_free_path_1e-16_ohm_m2": 12.3, "lowest_plasma_frequency_eV": 3.78, "highest_plasma_frequency_eV": 5.05, "resistivity_times_mean_free_path_along_best_axis_1e-16_ohm_m2": 10.6, "resistivity_times_mean_free_path_along_worst_axis_1e-16_ohm_m2": 17.9}, "structure": {"cell": {"a": 4.317, "c": 10.308}, "sites": [["La", "2g", 0, 0.5, 0.2518], ["Cu", "1a", 0, 0, 0], ["Cu", "2g", 0, 0.5, 0.6262], ["Au", "1b", 0.5, 0.5, 0], ["Al", "1c", 0.5, 0.5, 0.5], ["Al", "1d", 0, 0, 0.5], ["Al", "2g", 0, 0.5, 0.8674]], "relaxed_in": "r²SCAN", "starting_structure": "a calculated one from the Alexandria database"}, "ground_state": {"method": "r²SCAN", "program": "dft", "energy_above_hull_meV_per_atom": 48, "magnetic_order": "none"}, "notes_on_the_results": {"notes": ["The plasma frequency is 5.05 eV in the ab plane and 3.78 along c, with a root mean square of 4.66. On their own k-mesh, these sums have 0.66 states per eV and atom at the Fermi level.", "The resistivity times λ is 10.6 × 10⁻¹⁶ Ω m² in the ab plane and 17.9 along c, with a harmonic mean of 12.3."]}, "run_times": {"this_property": ["r²SCAN single point with band energies (10 atoms, 256 k-points, bands at 50 k-points): 24 s on 4 vCPUs (AMD EPYC).", "r²SCAN single point with band energies, 9 runs (10 atoms, 256 k-points): from 15 s (bands at 126 k-points) to 43 s (bands at 884 k-points) on 16 vCPUs (AMD EPYC), summing to 3.6 min.", "BoltzTraP2, band interpolation and Boltzmann transport, 5 runs (10 atoms): from 6 s (8 bands, 50 irreducible k-points) to 26 s (8 bands, 1,768 irreducible k-points) on 4 vCPUs (AMD EPYC), summing to 52 s.", "Together these used 63 vCPU-minutes."]}}